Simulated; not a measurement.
{"formula": "La4SnAs2", "space_group": "I-42d", "property": "Mössbauer parameters", "of": {"nucleus": "119Sn"}, "method": {"name": "r²SCAN+rVV10", "program": "dft", "known_error": "In our tests its isomer shifts missed 27 measured ones by 0.12 mm/s on average, and its splittings were typically a quarter off, and too large for tin(II)."}, "notes": ["The parameters are for atoms at rest. Velocities are for the γ ray of 23.87 keV. The splitting has the sign of eQVzz, for the excited level's tabulated quadrupole moment Q of −132 mb (Stone, IAEA, INDC(NDS)-0833, 2021).", "The hyperfine field rests on the calculated magnetic order, leaves out its orbital and dipolar parts, and isn't given as a value. At Sb in Pd₂MnSb it was 15% too large (Phys. Rev. C 13, OSTI 7362589).", "The isomer shift is against CaSnO₃ or SnO₂, from the density at the nucleus by a straight line that is fitted to the measured shifts of 27 sites. How well it ranks similar crystals hasn't been tested.", "Spin–orbit coupling is left out, which can move the gradients at and beside Sn. In our tests it moved some heavy elements' by next to nothing, and Bi's in Bi₂Se₃ by over half.", "The gradients are those of the magnetic state, whose order, uneven filling of the orbitals or slight distortion can give a site a gradient or an asymmetry that the structure's symmetry forbids."], "caution": "The crystal's structure or ground state is in some doubt; see the notes after the results.", "structure": {"cell": {"a": 9.456, "c": 9.307}, "sites": [["La", "16e", 0.0629, 0.1727, 0.3148], ["Sn", "4a", 0, 0, 0], ["As", "8d", 0.3665, 0.25, 0.125]], "relaxed_in": "r²SCAN+rVV10", "starting_structure": "a guess, made by putting other elements into another crystal's structure, and relaxing or resizing it with learned potentials"}, "values": {"sites": {"Sn": {"isomer_shift_mm_per_s": 1.9, "quadrupole_splitting_mm_per_s": -0.05, "Vzz_1e21_V_per_m2": 0.55, "asymmetry": 0, "Vzz_axis": "along c", "contact_hyperfine_field_T": null}}}, "ground_state": {"method": "r²SCAN+rVV10", "program": "dft", "energy_above_hull_meV_per_atom": 50, "magnetic_order": "ferromagnetic", "kind_of_order_is_decided_in_this_method": false}, "notes_on_the_results": {"notes": ["At Sn the calculation gives a contact hyperfine field of −1.1 T, counted as positive along the crystal's net spin moment.", "By Löwdin's projections, Sn's valence shell holds 1.35 s and 3.18 p electrons, of which the p orbital along the axis of Vzz holds 1.07 electrons, and the two across it 1.05 each on average. These counts move charge from anions to cations, so they compare only between sites with like neighbours, and to about 0.03 electron. In our tests an imbalance of under 0.2 electron followed the gradient poorly. In a few test crystals an s electron was worth about +3.6 mm/s of shift, and a p electron −0.4.", "The remaining notes are on the crystal's structure and ground state.", "The magnetic order is undecided, since a rougher run with opposed spins, which are slight within the atomic spheres, ended near or below parallel spins and wasn't followed up. DFT often gives a metal weak moments that the real one lacks, so this one's may not be real."]}, "run_times": {"this_property": ["r²SCAN+rVV10 single point with electric field gradients, 2 runs (14 atoms, spin-polarised): 85 s (6×6×6 k-mesh) and 2.5 min (8×8×8 k-mesh) on 16 vCPUs (AMD EPYC).", "r²SCAN+rVV10 single point (14 atoms, 6×6×6 k-mesh, spin-polarised): 95 s on 16 vCPUs (AMD EPYC).", "Together these used 87 vCPU-minutes."]}}